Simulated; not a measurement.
{"formula": "Cu2ZnGeSe4", "space_group": "I-4", "property": "formation and cohesive energy", "units": {"formation energy": "eV per atom", "cohesive energy": "eV per atom"}, "notes": ["These energies are for 0 K, without zero-point motion, and without spin–orbit coupling unless their method names it.", "The starting structure is a calculated one from the Open Quantum Materials Database, with 8 atoms in the primitive cell.", "A method without structure_from relaxed the crystal itself. Its time sums all of its runs on this crystal, with any search of magnetic orders. A method with structure_from starts from that ground state, whose runs its time leaves out, and so does one with relaxed_again_from, which then relaxes the crystal by its own method. Runs on elements and free atoms, which many crystals share, are mostly left out too. Machines differ, so like runs' times can differ severalfold. K-points are counted before symmetry."], "calculated": {"the local density approximation": [{"method": "LDA", "program": "our DFT code", "notes": ["Its PAW files were made for PBE, and in tests two programs' LDA formation energies typically differed by 0.01 eV per atom, and by 0.02 in oxides."], "values": {"formation energy": -0.336}, "vCPU_hours": 0.27, "longest_run": "Our DFT code, LDA single point with band energies (8 atoms, 245 k-points, bands at 194 k-points): 37 s on 4 vCPUs (AMD EPYC)"}], "GGAs": [{"method": "AM05", "program": "VASP 6.6.1", "values": {"formation energy": -0.34}}, {"method": "BLYP", "program": "our DFT code", "values": {"formation energy": -0.4}, "vCPU_hours": 0.26, "longest_run": "Our DFT code, BLYP single point with band energies (8 atoms, 245 k-points, bands at 150 k-points): 32 s on 4 vCPUs (AMD EPYC)"}, {"method": "PBE", "program": "VASP 6.6.1", "values": {"formation energy": -0.364}}, {"method": "PBE", "program": "our DFT code", "values": {"formation energy": -0.364}, "vCPU_hours": 0.51, "longest_run": "Our DFT code, PBE single point with band energies (8 atoms, 245 k-points, bands at 642 k-points): 76 s on 16 vCPUs (Intel Xeon)"}, {"method": "PBEsol", "program": "our DFT code", "values": {"formation energy": -0.34}, "vCPU_hours": 0.36, "longest_run": "Our DFT code, PBEsol single point with band energies (8 atoms, 245 k-points, bands at 643 k-points): 41 s on 16 vCPUs (AMD EPYC)"}, {"method": "PBEsol", "program": "VASP 6.6.1", "values": {"formation energy": -0.34}}, {"method": "revPBE", "program": "our DFT code", "values": {"formation energy": -0.335}, "vCPU_hours": 0.29, "longest_run": "Our DFT code, revPBE relaxation (8 atoms, 245 k-points, 5 steps): 31 s on 4 vCPUs (AMD EPYC)"}, {"method": "RPBE", "program": "our DFT code", "values": {"formation energy": -0.329}, "vCPU_hours": 0.32, "longest_run": "Our DFT code, RPBE single point with band energies (8 atoms, 245 k-points, bands at 150 k-points): 36 s on 4 vCPUs (AMD EPYC)"}], "GGAs with dispersion forces": [{"method": "BEEF-vdW", "program": "VASP 6.6.1", "values": {"formation energy": -0.362}}, {"method": "optB86b-vdW", "program": "VASP 6.6.1", "values": {"formation energy": -0.334}}, {"method": "optB88-vdW", "program": "VASP 6.6.1", "values": {"formation energy": -0.361}}, {"method": "PBE+D3", "program": "our DFT code", "values": {"formation energy": -0.309}, "vCPU_hours": 0.34, "longest_run": "Our DFT code, PBE+D3 single point with band energies (8 atoms, 245 k-points, bands at 168 k-points): 37 s on 4 vCPUs (AMD EPYC)"}, {"method": "rev-vdW-DF2", "program": "VASP 6.6.1", "values": {"formation energy": -0.343}}, {"method": "revPBE+D3", "program": "our DFT code", "values": {"formation energy": -0.26}, "vCPU_hours": 0.19, "longest_run": "Our DFT code, revPBE+D3 single point with band energies (8 atoms, 245 k-points, bands at 168 k-points): 33 s on 4 vCPUs (AMD EPYC)"}, {"method": "rVV10", "program": "VASP 6.6.1", "values": {"formation energy": -0.334}}, {"method": "vdW-DF-cx", "program": "VASP 6.6.1", "values": {"formation energy": -0.318}}, {"method": "vdW-DF2", "program": "VASP 6.6.1", "values": {"formation energy": -0.391}}, {"method": "vdW-DF3-opt2", "program": "VASP 6.6.1", "values": {"formation energy": -0.339}}], "meta-GGAs": [{"method": "LAK", "program": "VASP 6.6.1", "values": {"formation energy": -0.475}}, {"method": "MS2", "program": "VASP 6.6.1", "values": {"formation energy": -0.308}}, {"method": "OFR2", "program": "VASP 6.6.1", "notes": ["In our tests this functional took one or more elements, which it isn't run on, to energies that seem too low by over 0.1 eV per atom. A compound could do the same."], "values": {"formation energy": -0.383}}, {"method": "revTPSS", "program": "VASP 6.6.1", "notes": ["In our tests this functional took one or more elements, which it isn't run on, to energies that seem too low by over 0.1 eV per atom. A compound could do the same."], "values": {"formation energy": -0.266}}, {"method": "r²SCAN", "program": "our DFT code", "values": {"formation energy": -0.439, "cohesive energy": 3.35}, "vCPU_hours": 0.14, "longest_run": "Our DFT code, r²SCAN single point (8 atoms, 256 k-points): 19 s on 4 vCPUs (AMD EPYC)"}, {"method": "r²SCAN", "program": "VASP 6.6.1", "values": {"formation energy": -0.441, "cohesive energy": 3.35}}, {"method": "r²SCAN", "program": "ABINIT 10.8.3", "values": {"formation energy": -0.436}}, {"method": "r²SCAN+D3", "program": "our DFT code", "values": {"formation energy": -0.418}, "vCPU_hours": 0.14, "longest_run": "Our DFT code, r²SCAN+D3 single point with band energies (8 atoms, 128 k-points, bands at 126 k-points): 28 s on 4 vCPUs (AMD EPYC)"}, {"method": "r²SCAN+D4", "program": "our DFT code", "values": {"formation energy": -0.43}, "vCPU_hours": 0.15, "longest_run": "Our DFT code, r²SCAN+D4 single point with band energies (8 atoms, 128 k-points, bands at 126 k-points): 29 s on 4 vCPUs (AMD EPYC)"}, {"method": "r²SCAN+rVV10", "program": "our DFT code", "values": {"formation energy": -0.425, "cohesive energy": 3.53}, "vCPU_hours": 0.15, "longest_run": "Our DFT code, r²SCAN+rVV10 single point (8 atoms, 256 k-points): 13 s on 4 vCPUs (AMD EPYC)"}, {"method": "r²SCAN-L", "program": "VASP 6.6.1", "notes": ["In our tests this functional took one or more elements, which it isn't run on, to energies that seem too low by over 0.1 eV per atom. A compound could do the same."], "values": {"formation energy": -0.398}}, {"method": "SCAN", "program": "VASP 6.6.1", "values": {"formation energy": -0.394}}], "hybrid functionals": [{"method": "B3LYP", "program": "our DFT code", "values": {"formation energy": -0.511}, "vCPU_hours": 1.3, "longest_run": "Our DFT code, B3LYP single point (8 atoms, 4×4×4 k-mesh, spin-polarised): 62 s on 16 vCPUs (AMD EPYC)"}, {"method": "HSE06", "program": "our DFT code", "values": {"formation energy": -0.498}, "vCPU_hours": 1.9, "longest_run": "Our DFT code, HSE06 relaxation (8 atoms, 4×4×4 k-mesh, 4 steps): 3.4 min on 16 vCPUs (AMD EPYC)"}, {"method": "HSE06+D3", "program": "our DFT code", "values": {"formation energy": -0.45}, "vCPU_hours": 2.2, "longest_run": "Our DFT code, HSE06+D3 relaxation (8 atoms, 4×4×4 k-mesh, 4 steps): 4.4 min on 16 vCPUs (Intel Xeon)"}, {"method": "HSEsol", "program": "our DFT code", "values": {"formation energy": -0.497}, "vCPU_hours": 2.2, "longest_run": "Our DFT code, HSEsol relaxation (8 atoms, 4×4×4 k-mesh, 4 steps): 2.8 min on 16 vCPUs (AMD EPYC)"}, {"method": "PBE0", "program": "our DFT code", "values": {"formation energy": -0.505}, "vCPU_hours": 1.4, "longest_run": "Our DFT code, PBE0 single point (8 atoms, 4×4×4 k-mesh, spin-polarised): 74 s on 16 vCPUs (AMD EPYC)"}, {"method": "r²SCAN0", "program": "our DFT code", "values": {"formation energy": -0.564}, "vCPU_hours": 1.5, "longest_run": "Our DFT code, r²SCAN0 single point (8 atoms, 4×4×4 k-mesh, spin-polarised): 87 s on 16 vCPUs (AMD EPYC)"}, {"method": "r²SCANh", "program": "our DFT code", "values": {"formation energy": -0.49}, "vCPU_hours": 1.4, "longest_run": "Our DFT code, r²SCANh single point (8 atoms, 4×4×4 k-mesh, spin-polarised): 87 s on 16 vCPUs (AMD EPYC)"}]}}